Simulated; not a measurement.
{"property": "binding energies and charge levels of a defect pair", "host": "θ-Al₂O₃", "formula": "Al2O3", "space_group": "C2/m", "defect": "N on a site of O next to a vacancy of O", "symbol": "N_O–v_O", "method": "The defects' values and the gaps are calculated by DFT, and not measured. The main ones are the hybrid HSE06's, with PBE0's and r²SCAN's beside them where those were obtained. The program is the DFT code, a plane-wave PAW code, at 420 eV, with one mean-value k-point in each supercell. In every functional the cell is held at r²SCAN's lattice, and the host's sites and the distances between them are r²SCAN's. At each charge r²SCAN relaxed many starts in the small cell (sites, bonds made or broken, spins and random moves), and the best of those in the main cell. HSE06 then relaxed the best few at the charges that might be stable, with further starts where a carrier might settle on one atom. PBE0, whose gap is wider, relaxed HSE06's lowest states again. Charged cells have Kumagai and Oba's correction (Phys. Rev. B 89, 195205), by our own code, with the static permittivity. Band edges are the perfect crystal's in the same functional, a hybrid's from a coarse mesh plus r²SCAN's change to a fine one, and they aren't shifted to the measured gap. As a check of the size, r²SCAN's lowest structures were relaxed again in the large cell. There is no spin–orbit coupling, dispersion term or vibrational energy. Each run's spin is collinear and fixed. Open shells with no net spin were tried only on dangling bonds in a covalent crystal, or where some moments had turned over by themselves. Holes on separate anions were mostly tried only with parallel spins, so their net spin is undecided.", "known_error": "Against 60 measured levels of pairs, most of them in Si and none a deep one in an oxide, this method's HSE06 missed by 0.09 eV on average and by at most 0.42, so close levels or spins may be in the wrong order, and 14 of the 60 came out metastable or at or beyond a band's edge. Against 18 measured binding energies HSE06 missed by 0.21 eV on average and by at most 0.74, nearly always binding too strongly. Other functionals' values weren't checked against measurements. Levels in wide-gap oxides and nitrides are probably less sure, since they move with the share of exact exchange. The large cell moved about 95% of r²SCAN's levels and bindings by 0.09 eV or less, though it tends to move a layered host's further. Searching 61 defects again, with three times the random moves, found a lower state in HSE06 for 5 of them, by 0.2 to 0.5 eV, and at 7 of 183 stable charges.", "definitions": "The two parts are nearest neighbours of their kinds of site, and an interstitial lies beside its partner or on an atom beside it. A binding energy is the separate parts' energy less the pair's, so it's positive where they attract. At a fixed charge the parts share it in the cheapest way that their counted states allow, which may leave a hole (h⁺) or an electron (e⁻) to the crystal. At a given Fermi level each has its own stable charge, and electrons come and go at that level. A neutral defect is the lowest of its neutral state and its charged ones with their carriers given to the crystal, at the band's edge or self-trapped. Each charge has the lowest sites, shape and spin that were found for it, so a level may join states on unlike sites. Levels are thermodynamic. Stable charges, structures and unlabelled values are HSE06's. A level at or just beyond an edge is of a localised state, and may lie inside the real gap, above all where HSE06's is too narrow. Another functional's values are for the same charges, from its own valence band, and may lie outside its own gap. They're left out where no such state was obtained in it, or its lowest isn't counted. A state isn't counted if a carrier has over 30% of its weight spread on the far half of the atoms, so shallow, hydrogen-like levels are missing, and such a donor or acceptor shows as charged across the gap. Nor is one in which the host breaks down at an extreme charge, by joining its anions with more holes than the parts bring or by further atoms leaving their sites, though most that have a milder charge's shape do count, as do most pairs with v_O at +2. Such states weren't searched in full. A state's energy is its cell's less the perfect cell's, with its electrons exchanged at the valence band's top and no reservoir for its atoms. Its nearest atoms are in Å from its middle. An atom's moment is the spin in its share of the cell, which can be a neighbour's dangling bond's. A small v is a vacancy.", "notes_with_values_in_HSE06_unless_they_name_another_method": ["Some of these results are doubtful; see the notes after them."], "band_gap_eV": {"HSE06": 6.57, "PBE0": 7.32, "r2SCAN": 5.55}, "binding_energies": {"at_fixed_charge": [{"reaction": "N_O(+1) + v_O(+2) → N_O–v_O(+3)", "binding_eV": {"HSE06": -0.92, "PBE0": -0.92, "r2SCAN": -0.89, "r2SCAN_in_the_large_cell": -0.87}}, {"reaction": "N_O(0) + v_O(+2) → N_O–v_O(+2)", "binding_eV": {"HSE06": 0.13, "r2SCAN": 0.14}}, {"reaction": "N_O(-1) + v_O(+2) → N_O–v_O(+1)", "binding_eV": {"HSE06": 1.56, "PBE0": 1.56, "r2SCAN": 1.58, "r2SCAN_in_the_large_cell": 1.58}}, {"reaction": "N_O(-1) + v_O(0) → N_O–v_O(-1)", "binding_eV": {"HSE06": 0.23, "PBE0": 0.23, "r2SCAN": 0.23, "r2SCAN_in_the_large_cell": 0.24}}], "by_fermi_level_in_HSE06": [{"fermi_level": "the valence band's top", "reaction": "N_O(+3) + v_O(+2) + 2 e⁻ → N_O–v_O(+3)", "doubt": "Undecided, since in HSE06 it would move by -0.6 eV with the rearranged states that aren't counted.", "binding_eV": {"HSE06": -1.89}}, {"fermi_level": "mid-gap", "reaction": "N_O(-1) + v_O(+2) → N_O–v_O(+1)", "binding_eV": {"HSE06": 1.56}}, {"fermi_level": "the conduction band's bottom", "reaction": "N_O(-1) + v_O(-1) → N_O–v_O(-1) + e⁻", "binding_eV": {"HSE06": 0.18}}], "between_neutral_defects_in_HSE06": {"binding_eV": {"HSE06": 1.41}, "with_their_carriers_in_the_crystal": []}}, "stable_charges_in_HSE06": [3, 2, 1, -1], "charge_transition_levels": [{"transition": "(+3/+2)", "above_valence_band_eV": {"HSE06": 0.26, "r2SCAN": -0.76}, "below_conduction_band_in_HSE06_eV": 6.31}, {"transition": "(+2/+1)", "above_valence_band_eV": {"HSE06": 1.22, "r2SCAN": 0.46}, "below_conduction_band_in_HSE06_eV": 5.35}, {"transition": "(+1/-1)", "above_valence_band_eV": {"HSE06": 3.97, "PBE0": 4.35, "r2SCAN": 3.09, "r2SCAN_in_the_large_cell": 3.09}, "below_conduction_band_in_HSE06_eV": 2.6}], "levels_of_metastable_charges_between": [{"transition": "(+1/0)", "above_valence_band_eV": {"HSE06": 4.11, "r2SCAN": 3.12}, "below_conduction_band_in_HSE06_eV": 2.46}, {"transition": "(0/-1)", "above_valence_band_eV": {"HSE06": 3.83, "r2SCAN": 3.06}, "below_conduction_band_in_HSE06_eV": 2.74}], "parts_alone": {"N_O": {"stable_charges_in_HSE06": [3, 2, 1, 0, -1], "charge_transition_levels": [{"transition": "(+3/+2)", "above_valence_band_eV": {"HSE06": 0.41, "PBE0": 0.79, "r2SCAN": -0.63, "r2SCAN_in_the_large_cell": -0.67}, "below_conduction_band_in_HSE06_eV": 6.16}, {"transition": "(+2/+1)", "above_valence_band_eV": {"HSE06": 0.57, "PBE0": 0.96, "r2SCAN": -0.34, "r2SCAN_in_the_large_cell": -0.33}, "below_conduction_band_in_HSE06_eV": 6.0}, {"transition": "(+1/0)", "above_valence_band_eV": {"HSE06": 1.3, "PBE0": 1.69, "r2SCAN": 0.27, "r2SCAN_in_the_large_cell": 0.28}, "below_conduction_band_in_HSE06_eV": 5.27}, {"transition": "(0/-1)", "above_valence_band_eV": {"HSE06": 2.65, "PBE0": 3.05, "r2SCAN": 1.9, "r2SCAN_in_the_large_cell": 1.9}, "below_conduction_band_in_HSE06_eV": 3.92}]}, "v_O": {"stable_charges_in_HSE06": [2, 0, -1], "charge_transition_levels": [{"transition": "(+2/0)", "above_valence_band_eV": {"HSE06": 3.3, "PBE0": 3.69, "r2SCAN": 2.42, "r2SCAN_in_the_large_cell": 2.42}, "below_conduction_band_in_HSE06_eV": 3.26}, {"transition": "(0/-1)", "above_valence_band_eV": {"HSE06": 6.51, "PBE0": 6.91, "r2SCAN": 5.64, "r2SCAN_in_the_large_cell": 5.63}, "below_conduction_band_in_HSE06_eV": 0.06}], "levels_of_metastable_charges_between": [{"transition": "(+2/+1)", "above_valence_band_eV": {"HSE06": 3.62, "PBE0": 4.01, "r2SCAN": 2.63, "r2SCAN_in_the_large_cell": 2.62}, "below_conduction_band_in_HSE06_eV": 2.94}, {"transition": "(+1/0)", "above_valence_band_eV": {"HSE06": 2.98, "PBE0": 3.38, "r2SCAN": 2.21, "r2SCAN_in_the_large_cell": 2.21}, "below_conduction_band_in_HSE06_eV": 3.58}]}}, "states": [{"method": "HSE06", "charge": 5, "stable_for_fermi_levels_eV": null, "net_spin_μB": 0, "structure": "One N lies between the sites, with 2 O at 1.42 to 1.44 Å and 2 Al at 1.88 to 1.98 Å. A 3-fold site of O is empty, 1.00 Å from the N. A 3-fold site of O is empty, 2.66 Å from the N. The two empty sites are 2.81 Å apart. Of the host's other atoms, these have drawn together: Al–O from 3.21 to 1.91 Å, Al–Al from 3.18 to 2.67 Å and Al–O from 3.21 to 1.85 Å. Of the host's other atoms, these have drawn apart: Al–O from 1.87 to 2.90 Å and O–Al from 2.00 to 2.64 Å.", "energy_eV": {"HSE06": 751.481}, "of_which_Kumagai_Oba_correction_eV": 4.021}, {"method": "HSE06", "charge": 4, "stable_for_fermi_levels_eV": null, "net_spin_μB": 1, "structure": "One N lies 0.88 Å from a 3-fold site of O, with 1 O at 1.35 Å and 2 Al at 1.85 to 1.92 Å. A 3-fold site of O is empty, 2.19 Å from the N. Of the host's other atoms, these have drawn together: Al–O from 3.21 to 1.92 Å and Al–O from 3.21 to 1.88 Å. Of the host's other atoms, these have drawn apart: O–Al from 1.87 to 3.02 Å. Its largest moments, in μB, are 0.74 on N and 0.19 on O.", "energy_eV": {"HSE06": 750.868}, "of_which_Kumagai_Oba_correction_eV": 2.527}, {"method": "HSE06", "charge": 3, "stable_for_fermi_levels_eV": [0.0, 0.26], "net_spin_μB": 0, "structure": "One N lies 0.62 Å from a 3-fold site of O, with 1 O at 1.55 Å and 3 Al at 1.92 to 1.99 Å. A 4-fold site of O is empty, 2.42 Å from the N. Of the host's other atoms, these have drawn together: Al–Al from 3.49 to 2.72 Å and O–Al from 3.14 to 1.86 Å.", "energy_eV": {"HSE06": 750.166}, "of_which_Kumagai_Oba_correction_eV": 1.553, "nearest_atoms": ["N -0.84 -0.69 -0.54", "O -1.19 -0.75 0.97", "Al -1.78 0.77 -1.34", "Al 1.10 -0.92 -0.89", "Al -1.77 -2.24 -1.36", "Al 2.90 0.70 1.23", "Al 1.00 2.32 -0.98", "O 1.17 0.67 -1.85", "O 2.74 2.05 -0.20", "O 2.80 -0.68 -0.19", "O 0.94 -2.25 0.52", "Al -1.29 0.70 2.20"], "next_state_found": {"method": "HSE06", "higher_by_eV": {"HSE06": 0.23}, "net_spin_μB": 0, "structure": "One N lies 0.57 Å from a 3-fold site of O, with 1 O at 1.53 Å and 3 Al at 1.89 to 2.04 Å. A 4-fold site of O is empty, 2.59 Å from the N. Of the host's other atoms, these have drawn together: Al–Al from 3.49 to 2.76 Å and Al–O from 3.14 to 1.91 Å."}}, {"method": "HSE06", "charge": 2, "stable_for_fermi_levels_eV": [0.26, 1.22], "net_spin_μB": 1, "structure": "One Al lies between the sites, with 6 O at 1.75 to 2.21 Å. One N lies on a 3-fold site of O, with 3 Al at 1.83 to 1.87 Å. A 4-fold site of Al is empty, 1.19 Å from the Al and 3.33 Å from the N. A 3-fold site of O is empty, 2.94 Å from the Al and 2.65 Å from the N. The two empty sites are 1.75 Å apart. Those two atoms are 4.06 Å apart. Its largest moments, in μB, are 0.84 on N.", "energy_eV": {"HSE06": 750.426}, "of_which_Kumagai_Oba_correction_eV": 0.62, "nearest_atoms": ["Al -0.02 0.35 -1.88", "N -1.25 -1.08 1.72", "O -0.54 1.78 -1.03", "O -0.54 -1.07 -0.98", "O 1.72 0.36 -2.13", "Al -2.28 0.41 1.44", "Al -2.28 -2.60 1.48", "Al 0.52 -1.30 2.27", "O -0.02 -0.96 -3.60", "Al 0.46 2.01 2.28", "O -2.07 0.36 -2.68", "O -0.02 1.70 -3.63", "O 0.37 0.38 3.35", "Al -1.07 0.37 -4.17"], "next_state_found": {"method": "HSE06", "higher_by_eV": {"HSE06": 0.63}, "net_spin_μB": 1, "structure": "One N lies on a 3-fold site of O, with 3 Al at 1.84 to 1.97 Å. A 3-fold site of O is empty, 2.83 Å from the N. Of the host's other atoms, these have drawn together: Al–O from 3.21 to 1.97 Å and Al–O from 3.21 to 1.99 Å. Its largest moments, in μB, are 0.86 on N."}}, {"method": "HSE06", "charge": 1, "stable_for_fermi_levels_eV": [1.22, 3.97], "net_spin_μB": 0, "structure": "One Al lies between the sites, with 6 O at 1.74 to 2.21 Å. One N lies on a 4-fold site of O, with 4 Al at 1.85 to 1.93 Å. A 4-fold site of Al is empty, 1.21 Å from the Al and 4.05 Å from the N. A 3-fold site of O is empty, 2.95 Å from the Al and 2.39 Å from the N. The two empty sites are 1.75 Å apart. Those two atoms are 5.18 Å apart.", "energy_eV": {"HSE06": 751.645}, "of_which_Kumagai_Oba_correction_eV": 0.145, "nearest_atoms": ["Al 0.43 0.01 2.28", "N 0.03 0.00 -2.89", "O 0.95 -1.42 1.42", "O 0.95 1.43 1.42", "O -1.32 0.00 2.52", "Al 1.30 0.00 -4.23", "Al -0.04 -1.60 -1.91", "Al -0.04 1.60 -1.91", "Al -1.76 0.00 -3.63", "O 0.42 1.32 4.00", "O 0.43 -1.34 4.01", "O 2.49 0.00 3.07", "Al 1.48 0.00 4.56", "O -1.96 -1.51 -2.27", "O -1.96 1.51 -2.27"], "next_state_found": {"method": "HSE06", "higher_by_eV": {"HSE06": 0.05}, "net_spin_μB": 0, "structure": "One Al lies between the sites, with 5 O at 1.75 to 2.26 Å, 1 N at 2.08 Å and 1 Al at 2.46 Å. One N lies on a 4-fold site of O, with 5 Al at 1.81 to 2.08 Å. A 4-fold site of Al is empty, 1.24 Å from the Al and 3.11 Å from the N. A 3-fold site of O is empty, 2.98 Å from the Al and 4.60 Å from the N. The two empty sites are 1.75 Å apart. Those two atoms are 2.08 Å apart."}}, {"method": "HSE06", "charge": 0, "stable_for_fermi_levels_eV": null, "net_spin_μB": 1, "structure": "One N lies on a 4-fold site of O, with 4 Al at 1.83 to 1.92 Å. A 3-fold site of O is empty, 2.42 Å from the N. Its largest moments, in μB, are 0.47 on Al.", "energy_eV": {"HSE06": 755.753}, "of_which_Kumagai_Oba_correction_eV": 0}, {"method": "HSE06", "charge": -1, "stable_for_fermi_levels_eV": [3.97, 6.57], "net_spin_μB": 0, "structure": "One N lies on a 4-fold site of O, with 4 Al at 1.79 to 1.92 Å. A 3-fold site of O is empty, 2.76 Å from the N.", "energy_eV": {"HSE06": 759.58}, "of_which_Kumagai_Oba_correction_eV": 0.238, "nearest_atoms": ["N -0.84 0.71 -0.82", "Al 1.72 0.59 1.09", "Al 1.73 -2.01 1.10", "Al 0.44 0.74 -2.07", "Al -1.10 -0.66 0.45", "Al -2.62 0.75 -1.51", "Al -0.97 2.13 0.46", "O -1.33 0.71 1.69"], "next_state_found": {"method": "HSE06", "higher_by_eV": {"HSE06": 0.26}, "net_spin_μB": 0, "structure": "One N lies on a 4-fold site of O, with 4 Al at 1.81 to 1.90 Å. A 3-fold site of O is empty, 2.46 Å from the N."}}, {"method": "HSE06", "charge": -2, "stable_for_fermi_levels_eV": null, "net_spin_μB": 1, "structure": "One N lies on a 4-fold site of O, with 4 Al at 1.78 to 1.93 Å. A 3-fold site of O is empty, 2.77 Å from the N. Its largest moments, in μB, are 0.24 on Al, 0.23 on Al and 0.17 on Al.", "energy_eV": {"HSE06": 766.724}, "of_which_Kumagai_Oba_correction_eV": 0.852}], "search": {"charges_tried": [-3, -2, -1, 0, 1, 2, 3, 4, 5], "r2SCAN_relaxations_in_the_small_cell": 607, "r2SCAN_relaxations_in_the_main_cell": 71, "HSE06_relaxations": 30}, "host_crystal": {"lattice": "relaxed in r²SCAN", "primitive_cell_Å": ["0.0000 2.9092 0.0000", "-1.3529 0.0000 5.4543", "5.9033 -1.4546 -0.0127"], "atoms_Å": ["Al 0.6674 0.0000 1.6106", "Al 3.8830 1.4546 3.8310", "Al 3.7904 0.0000 0.9883", "Al 0.7599 1.4546 4.4533", "O 1.0732 0.0000 3.3170", "O 3.4771 1.4546 2.1246", "O 1.9574 0.0000 0.3608", "O 2.5929 1.4546 5.0808", "O 4.8216 0.0000 4.1177", "O -0.2713 1.4546 1.3239"], "static_permittivity_in_r2SCAN_xx_yy_zz": [8.1, 8.5, 8.4], "supercells": {"small": {"atoms": 100, "nearest_image_Å": 10.2}, "main": {"atoms": 190, "nearest_image_Å": 12.9, "matrix": [[4, -1, 0], [1, -1, -2], [3, 2, 1]], "k_point": [0.188, 0.353, 0.25]}, "large": {"atoms": 380, "nearest_image_Å": 16.2}}}, "notes_on_the_results": {"notes_with_values_in_HSE06_unless_they_name_another_method": ["N_O–v_O(+2) wasn't searched in full, and its shape wasn't carried to further charges.", "N_O(+4) has a state in which atoms of the host have joined or left their sites, which isn't counted, whether the host or a guest holds the further holes. It would lie under the less positive charges for a Fermi level below 0.47 eV.", "N_O(+5) has a state in which atoms of the host have joined or left their sites, which isn't counted, whether the host or a guest holds the further holes. It would lie under the less positive charges for a Fermi level below 0.30 eV."]}, "run_times": ["search of many r²SCAN relaxations, four at a time, in the small cell, 13 runs (99 to 100 atoms): 528 to 1,980 s each on 16 vCPUs (AMD EPYC).", "r²SCAN relaxation, in the main cell, 72 runs: 33 to 192 s each on 8 vCPUs (AMD EPYC, Intel Xeon).", "HSE06 band edges, in the primitive cell (10 atoms): 11 s on 32 vCPUs (AMD EPYC).", "r²SCAN band edges, in the primitive cell, 2 runs (10 atoms): 6 to 38 s each on 32 vCPUs (AMD EPYC).", "HSE06 relaxation, in the main cell, 31 runs: 5 to 14 s each on one H100.", "r²SCAN relaxation, in the large cell, 4 runs: 4 to 6 s each on one H100.", "PBE0 relaxation, in the main cell, 4 runs: 5 s each on one H100.", "PBE0 band edges, in the primitive cell (10 atoms): 12 s on 32 vCPUs (AMD EPYC)."]}